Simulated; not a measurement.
{"material": "amorphous SiO₂/largely crystalline HfO₂ with an oxide layer of 50% Ca and 50% Pb", "family": "dipole layers between amorphous silica and largely crystalline hafnia", "design": {"dopant": "Ca", "codopant": "Pb", "share": 50}, "added_cations_1e14_per_cm2": {"Ca": 3.63, "Pb": 3.63}, "method": "Learned potentials made this structure. NEP89 quenched the two films, and PET-MAD relaxed them, and then, with every mass set to 25 u, melted the middle of the stack at 5000 K, held it at 3200 K for 4.5 ps, cooled it to 1400 K in 9 ps and then to 100 K, and relaxed it. r²SCAN at 500 eV (PAW, Γ point, dipole correction) then relaxed it for up to 12 steps, towards 0.12 eV/Å. Atoms tagged 0 stayed where the potentials put them, and those tagged 2 moved as one body. The undoped stacks' and crystalline oxides' values were calculated beforehand in the DFT code, with the same PAW files. A threshold shift is the vacuum step of a blank, which is the same stack with a layer of HfO₂, less this stack's.", "check_against_measurements": "This method missed its check: for six elements, differences between mean shifts were 0.32 V off, where 0.25 was allowed and predicting no change gives 0.44. That supports a large change's direction, and not its size. The other quantities are unchecked. No measured shift was compared for Ca. No measured shift was compared for Pb.", "limits": "There is no silicon channel, gate metal or fixed charge, and the layer was put at the interface by hand. The potentials have no explicit long-range electrostatics. PET-MAD's energies favour large dipoles more than r²SCAN's do, so it probably exaggerates differences between layers. The slab's free faces can set its gap. The melt's height is fixed by an assumed volume for each oxide, which the added thickness mostly repeats.", "note": "This is one small glass. Its step scatters from glass to glass by 0.6 to 1.2 V, depending on the layer, so only the mean of many is a prediction. A state's shares are as the DFT code divides it among the atoms, and another division would give other shares.", "zero_of_the_shifts": "The blank only adds HfO₂ to HfO₂, which should shift nothing, yet its vacuum step lies 0.26 ± 0.05 V from that of the stack with no layer, for an unknown cause. So the zero of these shifts is unsure by about that much, and those from the blank were mostly more negative than the measured ones.", "threshold_shift_of_all_cells_V": {"mean": -0.841, "standard_error": 0.073, "cells": 128, "mean_from_the_stack_with_no_layer": -0.576}, "r2SCAN": {"vacuum_step_hafnia_less_silica_eV": 2.151, "slab_gap_eV": 2.159, "highest_filled_state_shares": {"Si": 0.0, "O": 0.95, "Hf": 0.05, "Pb": 0.0, "Ca": 0.0}, "lowest_empty_state_shares": {"Si": 0.3, "O": 0.68, "Hf": 0.0, "Pb": 0.0, "Ca": 0.02}, "threshold_shift_V": -3.418, "largest_force_left_eV_per_angstrom": 0.903, "dopants": {"Ca": {"effective_coordination_number": 5.54, "oxygen_bond_angstrom": 2.407, "share_of_its_oxygens_on_Si": 0.77, "share_of_its_oxygens_on_Hf": 0.27}, "Pb": {"effective_coordination_number": 2.9, "oxygen_bond_angstrom": 2.281, "share_of_its_oxygens_on_Si": 0.27, "share_of_its_oxygens_on_Hf": 0.73}}, "Si_O_Si_bridges": 43, "oxygens_on_one_Si": 10, "O_O_bonds": 0}, "structure_from_the_learned_potentials": {"cell_angstrom": [10.5, 10.5, 29.0], "elements": "Si O Si O O O O O O Si O O Si O O O Si O O O Si O O O Si O O O O O Si O Si Si Si Si Si Si O O O O O Si Si O O O Si O O Si O Si Si O O Si O Si O O O O Si O O O O O Si O O O O Hf O O O O Hf O O Hf O Hf Hf O O O O O Hf O Hf O Hf O Hf Hf Hf O Hf O Hf O Hf O Hf O O Hf O O Hf O Hf O O O O O O Hf Hf Hf Hf O O O O Hf O O O O O O O O O Hf O O O O O O Pb Ca Ca Pb Ca Pb O Ca O O Pb O", "tags": "1101011001111011100000001111101011110001110010010010100110011011100100011222211212221212111121121112121222112221121122111211122112222222111122121111111111111111", "positions_angstrom": [[9.775, 3.535, 12.672], [9.489, 4.536, 11.31], [9.562, 9.841, 6.448], [0.238, 8.372, 11.852], [8.583, 8.67, 5.84], [8.567, 2.412, 12.775], [3.167, 2.462, 11.684], [3.155, 3.699, 8.003], [9.185, 4.072, 5.743], [3.249, 5.725, 11.411], [1.308, 10.08, 9.889], [2.721, 0.806, 15.298], [8.071, 8.063, 9.577], [2.905, 9.26, 7.735], [3.686, 8.911, 10.251], [6.022, 2.745, 12.256], [2.412, 9.026, 9.268], [1.441, 1.63, 7.438], [7.373, 2.01, 5.922], [2.531, 6.176, 7.453], [7.741, 3.559, 6.374], [5.068, 5.57, 7.732], [2.299, 7.861, 5.512], [6.284, 1.317, 8.194], [2.368, 7.329, 15.979], [1.299, 3.216, 9.746], [9.415, 8.96, 9.518], [4.49, 4.878, 11.945], [6.858, 0.344, 12.11], [8.574, 0.166, 7.464], [6.766, 9.2, 12.294], [7.752, 3.458, 8.03], [3.676, 8.728, 11.892], [6.803, 2.602, 9.063], [5.697, 4.038, 11.308], [7.356, 1.847, 11.874], [7.122, 0.737, 6.937], [2.515, 6.272, 5.835], [0.587, 4.054, 7.458], [1.847, 4.885, 11.616], [6.921, 5.065, 11.306], [3.385, 5.758, 9.789], [2.121, 0.061, 5.534], [1.067, 1.28, 5.87], [8.355, 5.763, 11.451], [4.037, 5.784, 5.358], [10.129, 0.573, 5.535], [1.322, 7.74, 9.495], [3.575, 5.255, 8.287], [0.416, 9.106, 6.959], [5.598, 3.475, 9.756], [7.108, 8.424, 6.538], [8.632, 6.604, 12.724], [5.492, 5.781, 6.172], [1.964, 9.177, 6.409], [7.186, 8.56, 10.832], [5.206, 8.699, 12.445], [1.657, 3.068, 8.175], [7.347, 8.009, 8.098], [1.828, 3.164, 11.356], [8.634, 6.536, 9.966], [6.373, 9.893, 6.379], [3.099, 7.172, 12.087], [0.556, 2.647, 12.194], [0.302, 8.845, 10.365], [0.985, 2.749, 5.16], [1.237, 5.369, 5.287], [7.713, 2.095, 10.307], [6.233, 7.219, 5.906], [6.572, 4.59, 5.846], [0.334, 4.105, 5.858], [7.372, 8.918, 13.732], [3.676, 8.112, 16.622], [2.368, 8.182, 22.019], [0.605, 3.248, 23.834], [4.117, 7.068, 22.306], [5.862, 5.662, 21.82], [0.613, 10.355, 18.446], [4.372, 3.046, 15.67], [7.621, 0.442, 23.771], [7.506, 8.042, 18.454], [4.113, 3.252, 23.832], [0.611, 0.439, 23.777], [4.11, 1.817, 22.308], [10.036, 4.446, 13.924], [0.617, 7.065, 22.312], [9.4, 5.582, 19.704], [7.608, 3.251, 23.83], [6.028, 1.585, 17.82], [1.641, 8.066, 14.704], [7.261, 8.675, 16.555], [1.23, 7.326, 17.138], [9.359, 4.401, 23.407], [9.146, 1.89, 17.98], [5.702, 5.49, 19.682], [2.355, 0.405, 21.822], [9.516, 0.717, 19.539], [0.704, 1.639, 20.223], [5.728, 0.649, 19.608], [2.358, 4.4, 23.408], [2.323, 0.472, 19.502], [5.86, 2.933, 22.012], [0.432, 8.283, 18.656], [4.109, 5.692, 23.774], [0.606, 1.815, 22.305], [4.123, 8.5, 23.834], [7.407, 3.097, 18.161], [0.355, 7.022, 20.187], [5.862, 4.402, 23.402], [7.616, 8.501, 23.832], [5.867, 8.185, 22.011], [4.212, 8.287, 18.627], [0.406, 4.363, 19.073], [9.36, 5.661, 21.827], [2.55, 3.939, 19.302], [7.562, 1.523, 20.046], [9.37, 9.653, 23.403], [9.37, 8.183, 22.019], [4.046, 1.437, 20.277], [3.132, 5.052, 17.877], [4.275, 4.183, 20.168], [0.621, 8.498, 23.84], [2.615, 2.2, 18.222], [4.505, 4.885, 16.35], [4.124, 1.268, 16.615], [7.612, 1.817, 22.301], [5.869, 9.65, 23.402], [7.549, 6.838, 20.18], [2.356, 8.854, 19.366], [5.864, 0.408, 21.82], [7.608, 5.694, 23.779], [7.616, 7.068, 22.307], [4.113, 0.442, 23.776], [2.358, 2.929, 22.022], [9.365, 0.408, 21.816], [2.353, 5.657, 21.824], [5.932, 5.899, 15.326], [2.967, 5.945, 15.388], [5.756, 6.921, 18.103], [5.986, 9.22, 19.298], [0.611, 5.69, 23.784], [2.368, 9.65, 23.408], [8.973, 9.315, 19.126], [9.359, 2.935, 22.014], [9.195, 6.858, 18.117], [4.29, 6.987, 20.17], [7.711, 4.346, 19.679], [4.011, 10.419, 18.248], [0.102, 3.316, 16.949], [0.344, 6.672, 13.376], [5.492, 8.157, 15.138], [1.204, 10.173, 14.141], [4.124, 1.397, 13.487], [7.591, 0.057, 15.469], [8.434, 4.094, 16.76], [0.355, 5.579, 9.619], [2.96, 9.893, 12.697], [5.806, 4.329, 17.876], [8.139, 5.966, 15.51], [5.371, 0.262, 15.304]]}, "structure_after_r2SCAN": {"cell_angstrom": [10.5, 10.5, 29.0], "elements": "Si O Si O O O O O O Si O O Si O O O Si O O O Si O O O Si O O O O O Si O Si Si Si Si Si Si O O O O O Si Si O O O Si O O Si O Si Si O O Si O Si O O O O Si O O O O O Si O O O O Hf O O O O Hf O O Hf O Hf Hf O O O O O Hf O Hf O Hf O Hf Hf Hf O Hf O Hf O Hf O Hf O O Hf O O Hf O Hf O O O O O O Hf Hf Hf Hf O O O O Hf O O O O O O O O O Hf O O O O O O Pb Ca Ca Pb Ca Pb O Ca O O Pb O", "tags": "1101011001111011100000001111101011110001110010010010100110011011100100011222211212221212111121121112121222112221121122111211122112222222111122121111111111111111", "positions_angstrom": [[9.733, 3.32, 12.611], [9.412, 4.367, 11.29], [9.562, 9.841, 6.448], [0.251, 7.572, 11.486], [8.583, 8.67, 5.84], [8.561, 2.17, 12.716], [3.167, 2.333, 11.512], [3.155, 3.699, 8.003], [9.185, 4.072, 5.743], [3.226, 5.593, 11.441], [1.319, 9.864, 10.021], [2.473, 0.585, 15.066], [8.071, 7.943, 9.566], [2.905, 9.26, 7.735], [3.737, 8.715, 10.163], [6.024, 2.648, 12.224], [2.44, 8.918, 9.245], [1.441, 1.63, 7.438], [7.373, 2.01, 5.922], [2.531, 6.176, 7.453], [7.741, 3.559, 6.374], [5.068, 5.57, 7.732], [2.299, 7.861, 5.512], [6.284, 1.317, 8.194], [2.19, 7.03, 15.651], [1.259, 3.189, 9.723], [9.42, 8.838, 9.473], [4.449, 4.732, 11.966], [6.745, 0.23, 11.949], [8.574, 0.166, 7.464], [6.737, 9.101, 12.219], [7.752, 3.458, 8.03], [3.679, 8.589, 11.818], [6.8, 2.593, 9.06], [5.662, 3.936, 11.302], [7.313, 1.712, 11.818], [7.122, 0.737, 6.937], [2.515, 6.272, 5.835], [0.587, 4.054, 7.458], [1.827, 4.748, 11.647], [6.848, 4.997, 11.245], [3.346, 5.661, 9.808], [2.121, 0.061, 5.534], [1.067, 1.28, 5.87], [8.304, 5.625, 11.43], [4.037, 5.784, 5.358], [10.129, 0.573, 5.535], [1.352, 7.642, 9.208], [3.575, 5.255, 8.287], [0.416, 9.106, 6.959], [5.56, 3.411, 9.734], [7.108, 8.424, 6.538], [8.574, 6.408, 12.737], [5.492, 5.781, 6.172], [1.964, 9.177, 6.409], [7.16, 8.456, 10.767], [5.196, 8.559, 12.38], [1.657, 3.068, 8.175], [7.347, 8.009, 8.098], [1.809, 3.044, 11.313], [8.578, 6.404, 9.935], [6.373, 9.893, 6.379], [3.111, 7.053, 12.051], [0.536, 2.477, 12.107], [0.322, 8.557, 10.238], [0.985, 2.749, 5.16], [1.237, 5.369, 5.287], [7.713, 2.048, 10.272], [6.233, 7.219, 5.906], [6.572, 4.59, 5.846], [0.334, 4.105, 5.858], [7.416, 8.833, 13.603], [3.533, 7.678, 16.317], [2.149, 7.788, 21.652], [0.386, 2.855, 23.467], [3.898, 6.675, 21.939], [5.644, 5.268, 21.453], [0.401, 10.008, 18.082], [4.17, 2.751, 15.29], [7.402, 0.048, 23.404], [7.311, 7.718, 18.176], [3.894, 2.859, 23.466], [0.392, 0.046, 23.41], [3.892, 1.424, 21.941], [9.982, 4.178, 13.894], [0.398, 6.672, 21.946], [9.19, 5.225, 19.351], [7.39, 2.858, 23.463], [5.794, 1.243, 17.484], [1.571, 7.914, 14.418], [7.059, 8.514, 16.347], [0.987, 7.016, 16.736], [9.14, 4.008, 23.04], [8.912, 1.514, 17.626], [5.505, 5.125, 19.315], [2.136, 0.011, 21.456], [9.303, 0.356, 19.204], [0.495, 1.278, 19.849], [5.516, 0.283, 19.294], [2.14, 4.007, 23.041], [2.103, 0.096, 19.181], [5.642, 2.539, 21.646], [0.222, 7.94, 18.304], [3.89, 5.299, 23.407], [0.388, 1.421, 21.938], [3.904, 8.107, 23.467], [7.188, 2.74, 17.801], [0.143, 6.647, 19.804], [5.643, 4.009, 23.035], [7.398, 8.108, 23.465], [5.648, 7.791, 21.644], [4.021, 7.922, 18.317], [0.166, 4.0, 18.681], [9.141, 5.268, 21.46], [2.345, 3.624, 18.961], [7.347, 1.155, 19.686], [9.151, 9.26, 23.036], [9.152, 7.789, 21.652], [3.825, 1.07, 19.906], [2.907, 4.731, 17.509], [4.087, 3.803, 19.767], [0.403, 8.104, 23.473], [2.434, 1.873, 17.875], [4.272, 4.593, 15.985], [3.881, 1.011, 16.402], [7.393, 1.424, 21.934], [5.651, 9.257, 23.036], [7.342, 6.461, 19.824], [2.136, 8.494, 19.005], [5.645, 0.015, 21.453], [7.389, 5.3, 23.412], [7.398, 6.674, 21.94], [3.895, 0.048, 23.409], [2.139, 2.536, 21.655], [9.146, 0.014, 21.449], [2.134, 5.263, 21.457], [5.672, 5.644, 14.967], [2.628, 5.623, 14.967], [5.588, 6.585, 17.748], [5.765, 8.859, 19.008], [0.392, 5.296, 23.417], [2.149, 9.257, 23.041], [8.8, 8.942, 18.838], [9.14, 2.542, 21.647], [8.958, 6.497, 17.744], [4.066, 6.592, 19.795], [7.496, 3.987, 19.294], [3.799, 10.049, 17.902], [-0.094, 2.932, 16.596], [0.301, 6.303, 13.452], [5.39, 7.954, 14.927], [1.05, 9.986, 13.899], [4.016, 1.249, 13.379], [7.351, -0.048, 15.386], [8.211, 3.69, 16.373], [0.377, 5.573, 9.828], [2.899, 9.769, 12.507], [5.597, 3.996, 17.46], [7.896, 5.646, 15.334], [5.129, -0.018, 15.036]]}, "run_times": ["melt and quench of 2 cells with the learned potential PET-MAD, 64 runs (160 atoms): 2,418 to 5,605 s each on 4 vCPUs (AMD EPYC, Intel Xeon).", "r²SCAN relaxation, 128 runs (160 atoms): 101 to 1,026 s each on 16 vCPUs (AMD EPYC, Intel Xeon).", "HSE06 single point, 4 runs (160 atoms): 413 to 654 s each on 16 vCPUs (AMD EPYC)."]}